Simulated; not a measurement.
{"formula": "RuAl2", "space_group": "I4/mmm", "property": "electron–phonon coupling and superconductivity", "method": {"name": "An attempt at harmonic phonons and their coupling to the electrons by linear response in r²SCAN, without spin–orbit coupling, and then at the isotropic Eliashberg equations, with an assumed μ* of 0.13, the conventional value (arXiv:cond-mat/9604124), which we take at the phonons' root mean square energy", "program": "dft"}, "notes": ["The DFT code relaxed the crystal again in r²SCAN, where its volume is the same. Linear response gave its harmonic phonons and their coupling to the electrons, on a mesh that stands for a supercell 12 Å wide. The electrons' smearing of 0.4 eV, with which the phonons were calculated, can hide a weak charge-density wave. For the sums over the Fermi surface, the phonons and their coupling were interpolated onto a much denser mesh.", "The remaining notes are on the crystal's structure and ground state.", "A real form can lie above another if it is made at high pressure or temperature. DFT can also misrank two forms, as r²SCAN puts rutile above anatase, and hcp Co above bcc."], "caution": "Some of these results are doubtful; see the notes after them.", "values": {"electron_phonon_coupling_lambda": null, "superconducting_temperature_K": null}, "structure": {"cell": {"a": 3.122, "c": 8.445}, "sites": [["Ru", "2a", 0, 0, 0], ["Al", "4e", 0, 0, 0.3409]], "relaxed_in": "r²SCAN", "starting_structure": "a calculated one from the Materials Project"}, "ground_state": {"method": "r²SCAN", "program": "dft", "energy_above_hull_meV_per_atom": 20, "magnetic_order": "none"}, "notes_on_the_results": {"notes": ["No value is given. It is a semimetal or a poor metal, with a plasma energy of 0.5 eV in r²SCAN, whose few carriers depend too much on the functional and the mesh.", "The run's numbers follow all the same. They may be far off.", "Coupling: λ = 0.03, with 0.03 states per eV per atom at r²SCAN's Fermi level. The phonons that couple have a logarithmic mean of 33.9 meV and a root mean square of 38.1 meV, so λ⟨ω²⟩ = 42 meV². That product goes inversely as the mass of the atoms that move, so it weighs light atoms most, and compares the strength of scattering only between crystals of like masses. The highest phonon is 57.4 meV.", "Phonons under 33.3 meV give half of λ. By wavevector, the 1% of the zone that couples most strongly gives half. The three lowest of the 9 branches give 25%. By the atoms that move, Ru gives 0.01 and Al gives 0.02.", "Transition: the isotropic Eliashberg equations give none down to 0.1 K with an assumed repulsion of μ* = 0.13, or even 0.10.", "The coupling makes the electrons 1 + λ = 1.03 times as heavy, and with that their heat capacity over the temperature is γ = 0.25 mJ/(mol K²) per formula unit. The bands alone give a plasma energy of E = 0.5 eV and a Fermi speed of v = 0.18 × 10⁶ m/s, in the mean over directions. With no isotropic transition, no gap, penetration depth or coherence length is given.", "With an eighth of the points on the mesh for the Fermi surface, λ comes out 7% higher. That is usually mostly the coarser mesh's own error, and no error bar. The density of states on the mesh for the Fermi surface is 23% above the converged one, so λ is probably about as much too high. The figure that is given for the states at the Fermi level is the converged one, and not the mesh's. The phonons' own mesh wasn't refined. At q = (0.5, 0, 0.5) in the reciprocal axes of the cell that is given, where a distortion would double the primitive cell, the phonons are merely interpolated, so an instability there could be missed.", "The remaining notes are on the crystal's structure and ground state.", "The crystal lies 20 meV per atom above another structure of this formula, one from the Materials Project in space group Fddd.", "The ground state's bands, in r²SCAN, touch or overlap only slightly, and that functional can close a real gap."], "on_the_method": {"known_error": "In our tests on 39 superconductors it gave 0.3 to 5.5 times the measured transition temperature, and typically 1.3 times, on 20 its λ was typically 1.5 times the value inferred from experiment, and a few metals that hardly superconduct, or don't, got transitions of up to 12 K. Those runs had passed the checks that this one failed."}}, "run_times": {"this_property": ["r²SCAN single point (3 atoms, 200 k-points): 7 s on 4 vCPUs (Intel Xeon).", "r²SCAN relaxation, 2 runs (3 atoms, 3 steps): 6 s (512 k-points) and 8 s (864 k-points) on 4 vCPUs (Intel Xeon).", "r²SCAN relaxation (3 atoms, 5,400 k-points, 3 steps): 7 s on 16 vCPUs (Intel Xeon).", "r²SCAN DFPT electron–phonon coupling with its ground state, Boltzmann resistivity and Eliashberg equations (3 atoms, 864 k-points, 32-point q-mesh, 16,384-point fine k- and q-mesh): 91 min on 32 vCPUs (Intel Xeon).", "Together these used 49 vCPU-hours."]}}